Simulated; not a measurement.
{"formula": "Nb2CBi2", "space_group": "R-3m", "property": "orbital make-up of the electronic states", "method": {"name": "r²SCAN+rVV10, with Löwdin's projections of the states", "program": "our DFT code", "known_error": "In our tests on 61 crystals, our DFT code and VASP agreed within 0.05 eV on a centre and 1 point on a share nine times in ten, but another choice of orbitals often changes a share by 10 to 60% of itself, and typically moves a centre by 0.1 eV, or by 0.3 for an early metal's d and 0.7 for a metal's p."}, "notes": ["Our DFT code projects the states on free atoms' orbitals, made orthogonal by Löwdin's method, and our own script averages over energy, so counts and shares are approximate.", "A shell's centre is the mean energy of the middle 80% of its filled states, over all its element's atoms, and its marks are the means around their 10% and 90% points. Its count includes its share of the bonds, so a formally empty shell has one too.", "Energies are from the Fermi level, and states are counted down to −17 eV. A shell may have gaps between its marks, so its centre is a mean and needn't be a level. Weight in a distant band can pull a mark far out, and the centre too.", "Densities of states are of both spins, and are converged to about 5%, except beside narrow peaks and in dips. Those at the Fermi level are averaged over about 0.1 eV, so beside a steep edge they take in its tail.", "The rest of the states lies in shells that aren't named, such as most elements' outer s, or in no orbital, as between the atoms. Most metals' empty p shells aren't projected on, so their neighbours' counts and shares take in part of that weight.", "These states are calculated without spin–orbit coupling, which would split Bi 6p."], "structure": {"cell": {"a": 3.327, "c": 32.557}, "sites": [["Nb", "6c", 0, 0, 0.367], ["C", "3a", 0, 0, 0], ["Bi", "6c", 0, 0, 0.2255]], "relaxed_in": "r²SCAN+rVV10", "starting_structure": "a calculated one, made by putting other elements into a structure from the Materials Project or the Crystallography Open Database and relaxing it with the learned potential PET-OMat"}, "values": {"filled_shells": {"Nb 4d": {"electrons_per_atom": 4.1, "centre_eV": -3.06, "lower_mark_eV": null, "upper_mark_eV": -0.5}, "C 2p": {"electrons_per_atom": 3.2, "centre_eV": -4.59, "lower_mark_eV": -5.8, "upper_mark_eV": -3.0}, "Bi 6s": {"electrons_per_atom": 1.8, "centre_eV": -10.87, "lower_mark_eV": -12.9, "upper_mark_eV": -5.3}, "Bi 6p": {"electrons_per_atom": 3.2, "centre_eV": -2.96, "lower_mark_eV": -6.8, "upper_mark_eV": -0.9}}, "states_at_the_fermi_level_per_eV_per_atom": 0.47, "mean_states_per_eV_per_atom_in_ranges_from_the_fermi_level": {"−1.5 to 0 eV": 0.42, "−0.3 to 0 eV": 0.5, "0 to 0.3 eV": 0.42, "0 to 1.5 eV": 0.55}, "shares_at_the_fermi_level_percent": {"Nb 4d": 64, "Bi 6p": 28, "C 2p": 4, "Bi 6s": 1, "the rest": 3}, "states_at_the_fermi_level_per_eV_per_atom_of_its_element": {"Nb 4d": 0.75, "C 2p": 0.09, "Bi 6s": 0.013, "Bi 6p": 0.33}}, "ground_state": {"method": "r²SCAN+rVV10", "program": "our DFT code", "energy_above_hull_meV_per_atom": 28, "magnetic_order": "none"}, "notes_on_the_results": {"notes": ["Part of Nb 4d lies far down, among the s bands, which pull its lower mark down to −8.0 eV, so that isn't given as a value.", "Within 1.5 eV of the Fermi level the density of states, per eV and atom and averaged over about 0.1 eV, is highest (0.79) at the upper end of that range. Within 1.5 eV of the Fermi level it is lowest (0.30) at −1.25 eV."]}, "run_times": {"this_property": ["Our DFT code, r²SCAN+rVV10 single point with density of states (5 atoms, 12×12×12 k-mesh, 23×23×23 k-mesh for the density of states): 30 s on 16 vCPUs (AMD EPYC)."]}}